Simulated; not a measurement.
{"formula": "Sc6Au5In", "space_group": "Immm", "property": "plasma frequency and Fermi velocity", "method": {"name": "r²SCAN", "program": "The DFT code and BoltzTraP2 26.3.1", "known_error": "In our tests on 28 metals, its plasma frequencies missed the measured ones by 13% in the median and were mostly too high, most of all in the magnets Fe and FeSn, at 1.7 and 2.6 times the measured."}, "notes": ["BoltzTraP2 interpolated the bands from 980 irreducible k-points. The sums over the Fermi surface are at 300 K, without spin–orbit coupling. The plasma frequency is Drude's, unscreened. All electrons are taken to have one mean free path λ, which isn't calculated. Correlations that make electrons heavier are left out."], "values": {"plasma_frequency_eV": 4.04, "rms_fermi_velocity_1e5_m_per_s": 4.67, "resistivity_times_mean_free_path_1e-16_ohm_m2": 14.8, "lowest_plasma_frequency_eV": 3.92, "highest_plasma_frequency_eV": 4.27, "resistivity_times_mean_free_path_along_best_axis_1e-16_ohm_m2": 13.7, "resistivity_times_mean_free_path_along_worst_axis_1e-16_ohm_m2": 16.1}, "structure": {"cell": {"a": 4.801, "b": 6.846, "c": 14.488}, "sites": [["Sc", "4g", 0, 0.2352, 0], ["Sc", "8l", 0, 0.2558, 0.3283], ["Au", "2b", 0, 0.5, 0.5], ["Au", "4i", 0, 0, 0.1684], ["Au", "4j", 0.5, 0, 0.3477], ["In", "2c", 0.5, 0.5, 0]], "relaxed_in": "r²SCAN", "starting_structure": "a calculated one from the Alexandria database"}, "ground_state": {"method": "r²SCAN", "program": "dft", "energy_above_hull_meV_per_atom": 14, "magnetic_order": "none"}, "notes_on_the_results": {"notes": ["The plasma frequency is 4.27 eV along a, 3.94 along b and 3.92 along c, with a root mean square of 4.04. On their own k-mesh, these sums have 0.57 states per eV and atom at the Fermi level.", "The resistivity times λ is 13.7 × 10⁻¹⁶ Ω m² along a, 15.0 along b and 16.1 along c, with a harmonic mean of 14.8."]}, "run_times": {"this_property": ["r²SCAN single point with band energies, 7 runs (12 atoms, 192 k-points): from 11 s (bands at 65 k-points) to 35 s (bands at 980 k-points) on 16 vCPUs (AMD EPYC), summing to 2.8 min.", "BoltzTraP2, band interpolation and Boltzmann transport, 4 runs (12 atoms, 9 bands): from 5 s (65 irreducible k-points) to 19 s (980 irreducible k-points) on 4 vCPUs (AMD EPYC), summing to 40 s.", "Together these used 48 vCPU-minutes."]}}